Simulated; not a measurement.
{"formula": "YPd2F11", "space_group": "I4/mcm", "property": "orbital make-up of the electronic states", "method": {"name": "r²SCAN, with Löwdin's projections of the states", "program": "our DFT code", "known_error": "In our tests on 61 crystals, our DFT code and VASP agreed within 0.05 eV on a centre and 1 point on a share nine times in ten, but another choice of orbitals often changes a share by 10 to 60% of itself, and typically moves a centre by 0.1 eV, or by 0.3 for an early metal's d and 0.7 for a metal's p."}, "notes": ["Our DFT code projects the states on free atoms' orbitals, made orthogonal by Löwdin's method, and our own script averages over energy, so counts and shares are approximate.", "A shell's centre is the mean energy of the middle 80% of its filled states, over all its element's atoms, and its marks are the means around their 10% and 90% points. Its count includes its share of the bonds, so a formally empty shell has one too.", "What a shell has below the lowest energy that is counted, as in the 2s bands of N, O and F, is left out, so its count can be short.", "Energies are from the valence-band top, and states are counted down to −12 eV. A shell may have gaps between its marks, so its centre is a mean and needn't be a level. Weight in a distant band can pull a mark far out, and the centre too.", "The shares of the highest filled and the lowest empty state are means over any states that are degenerate with them. Those within 0.3 eV can differ, since a flatter band nearby can outweigh that state.", "The rest of the states lies in shells that aren't named, such as most elements' outer s, or in no orbital, as between the atoms. Most metals' empty p shells aren't projected on, so their neighbours' counts and shares take in part of that weight.", "The d shell of Y is wide enough to take in part of the neighbours' states, so its weight in the filled states can be too high.", "The remaining notes are on the crystal's structure and ground state.", "In our tests on compounds of Rh, Ir, Pd, Pt or Au with oxygen or a halogen, the gap in r²SCAN was typically 30 to 50% narrower than HSE06's, which may itself be too wide."], "values": {"filled_shells": {"Y 4d": {"electrons_per_atom": 0.9, "centre_eV": -3.9, "lower_mark_eV": -6.1, "upper_mark_eV": -1.7}, "Pd 4d": {"electrons_per_atom": 7.5, "centre_eV": -3.6, "lower_mark_eV": -6.3, "upper_mark_eV": -0.4}, "F 2p": {"electrons_per_atom": 5.5, "centre_eV": -2.93, "lower_mark_eV": -5.5, "upper_mark_eV": -1.0}}, "shares_within_0.3_eV_of_the_valence_band_top_percent": {"F 2p": 61, "Pd 4d": 37, "the rest": 2}, "shares_within_0.3_eV_of_the_conduction_band_bottom_percent": {"Pd 4d": 51, "F 2p": 40, "Y 4d": 2, "the rest": 7}, "shares_of_the_highest_filled_state_percent": {"F 2p": 62, "Pd 4d": 37, "the rest": 2}, "shares_of_the_lowest_empty_state_percent": {"Pd 4d": 53, "F 2p": 30, "Y 4d": 9, "the rest": 8}}, "structure": {"cell": {"a": 8.67, "c": 10.155}, "sites": [["Y", "4a", 0, 0, 0.25], ["Pd", "8h", 0.1661, 0.6661, 0], ["F", "4d", 0, 0.5, 0], ["F", "8h", 0.3153, 0.8153, 0], ["F", "32m", 0.0613, 0.2172, 0.3661]], "relaxed_in": "r²SCAN", "starting_structure": "a calculated one from the Alexandria database"}, "ground_state": {"method": "r²SCAN", "program": "our DFT code", "energy_above_hull_meV_per_atom": 52, "magnetic_order": "none"}, "run_times": {"this_property": ["Our DFT code, r²SCAN single point with density of states (28 atoms, 4×4×4 k-mesh, 9×9×9 k-mesh for the density of states): 33 s on 16 vCPUs (AMD EPYC)."]}}